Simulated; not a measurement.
{"material": "monolayer PbI₂ on W(111)", "family": "contacts to monolayer semiconductors", "design": {"channel": "PbI2", "contact": "W", "face": "(111)"}, "system": "monolayer PbI₂ on W(111)", "channel": "PbI₂", "contact": "W", "contact_structure": "bcc", "contact_face": "(111)", "method": "One unstrained sheet on a slab of the contact, relaxed in r²SCAN+rVV10 by our DFT code, with 0.1 eV of Gaussian smearing, from a structure that the learned potential PET-MAD had chosen and relaxed. The Fermi level and the electrostatic potential are from r²SCAN+rVV10 single points in our DFT code. The work of separation is from r²SCAN+rVV10 single points on the whole and its two parts, in our DFT code. The free sheet's HSE06 band edges, from our DFT code, with spin–orbit shifts from HSE06 runs with and without the coupling in our DFT code, are placed by the electrostatic potential at the sheet's innermost atoms. The values are the cells' weighted mean. The check against measurements used spin–orbit shifts from r²SCAN+rVV10 in VASP, and wasn't repeated with the shifts that are used here.", "check_against_measurements": {"summary": "Against published spectra of 18 monolayers on clean conductors (such as those of Bruix et al.), hole barriers were 0.20 eV off (root mean square, and 0.64 at worst), and the change from one channel to another 0.13 eV off, while three monolayer transistors' electron barriers (Xing et al. and Liu et al.) were 0.16 to 0.63 eV under the calculated ones. The change from one contact to another is much less sure: in those spectra it was 0.23 eV off, no better than predicting no change (0.20), and in devices, mostly of thicker flakes that were calculated as one sheet, it was 0.34 eV off against 0.42, a gain that rests on one laboratory's series, with only 5 of 14 large calculated changes measured at half their size or more. One more measured contact gave no result, as its relaxation didn't settle. A later comparison, with one spectrum each of MoSSe, WSSe, PtTe₂, phosphorene, arsenene and PbI₂ (such as that of Sakano et al.), was worse: their hole barriers were 0.38 eV off (0.73 for phosphorene), and a change of channel 0.41 eV, against 0.73 for predicting none. Beyond those, only the dichalcogenides of Mo and W, PtSe₂, InSe and GaSe were compared. The other properties, the metallic compounds and most of the other contacts weren't.", "properties": {"electron barrier": {"bar": "missed, with an error of 0.23 eV in a change of contact in spectra, against 0.20 for predicting no change, though it met the bar in devices and, over all the spectra, for a change of channel", "least_change_taken_as_resolved": "0.45 eV"}, "hole barrier": {"bar": "missed, with an error of 0.23 eV in a change of contact in spectra, against 0.20 for predicting no change, though it met the bar in devices and, over all the spectra, for a change of channel", "least_change_taken_as_resolved": "0.45 eV"}}, "failed": {"a barrier's change between two contacts, against spectra": "an error in a change of 0.23 eV, against a bar of 0.40 and 0.20 for predicting no change, though it beat that against devices"}}, "limits": "This is an ideal, clean and static contact to an undoped sheet, unlike a metal that is evaporated straight onto one. The free sheet's edges are moved rigidly, which leaves out the contact's screening of the gap and the mixing of their states. Barriers read from transistors can be far lower. Only pure Fe, Co and Ni have spin, and no charge density wave is looked for, though a contact's free top layer can relax into one. The sheet can shift one thin slab's work function by up to about 0.3 eV.", "caution": "Some of these results are doubtful; see the notes after them.", "definitions": "The electron barrier is the sheet's conduction edge less the Fermi level, and the hole barrier the Fermi level less its valence edge. The spacing is between the two facing planes of atoms. The work of separation parts the two without letting either relax.", "free_sheet": {"structure": "1T", "lattice_A": [4.556, 4.556], "ionisation_energy_eV": 6.732, "electron_affinity_eV": 4.278}, "values": {"electron_barrier_eV": null, "hole_barrier_eV": null, "work_function_of_slab_underside_eV": 4.288, "vacuum_level_change_on_adding_sheet_eV": null, "rigid_work_of_separation_J_per_m2": null, "spacing_between_outer_planes_A": null}, "cells": [{"contact_thickness": "9 planes", "contact_strains": [0.019, 0.019], "area_A2": 17.97, "weight": 0.5, "values": {"electron_barrier_eV": null, "hole_barrier_eV": null, "work_function_of_slab_underside_eV": 4.311, "vacuum_level_change_on_adding_sheet_eV": null, "rigid_work_of_separation_J_per_m2": null, "spacing_between_outer_planes_A": null}, "largest_force_eV_per_A": 0.027, "structure_from_learned_potential": {"cell_A": [[4.556, 0.0, 0.0], [-2.278, 3.945, 0.0], [0.0, 0.0, 27.456]], "symbols": ["I", "Pb", "I", "W", "W", "W", "W", "W", "W", "W", "W", "W"], "positions_A": [[-0.028, 2.628, 20.456], [-0.034, 5.26, 18.583], [2.247, 3.943, 16.611], [0.001, 0.003, 13.785], [-0.001, 2.63, 13.031], [2.278, 1.315, 12.246], [0.0, 0.0, 11.253], [0.0, 2.63, 10.37], [2.278, 1.315, 9.462], [0.0, 0.0, 8.479], [0.0, 2.63, 7.716], [2.278, 1.315, 7.0]]}, "structure_after_dft": {"cell_A": [[4.556, 0.0, 0.0], [-2.278, 3.945, 0.0], [0.0, 0.0, 27.456]], "symbols": ["I", "Pb", "I", "W", "W", "W", "W", "W", "W", "W", "W", "W"], "positions_A": [[-0.025, 2.631, 20.451], [-0.028, 5.261, 18.542], [2.252, 3.946, 16.598], [0.0, 0.0, 13.708], [-0.0, 2.63, 13.014], [2.278, 1.315, 12.32], [0.0, 0.0, 11.214], [0.0, 2.63, 10.381], [2.278, 1.315, 9.52], [0.0, 0.0, 8.444], [0.0, 2.63, 7.761], [2.278, 1.315, 7.068]]}}, {"contact_thickness": "10 planes", "contact_strains": [0.019, 0.019], "area_A2": 17.97, "weight": 0.5, "values": {"electron_barrier_eV": null, "hole_barrier_eV": null, "work_function_of_slab_underside_eV": 4.266, "vacuum_level_change_on_adding_sheet_eV": null, "rigid_work_of_separation_J_per_m2": null, "spacing_between_outer_planes_A": null}, "largest_force_eV_per_A": 0.023, "structure_from_learned_potential": {"cell_A": [[4.556, 0.0, 0.0], [-2.278, 3.945, 0.0], [0.0, 0.0, 27.572]], "symbols": ["I", "Pb", "I", "W", "W", "W", "W", "W", "W", "W", "W", "W", "W"], "positions_A": [[3.2, 0.786, 20.572], [3.231, 3.399, 18.69], [5.459, 2.111, 16.635], [-0.008, 0.006, 14.702], [-0.016, 2.638, 13.91], [2.278, 1.315, 13.101], [0.0, 0.0, 12.192], [0.0, 2.63, 11.255], [2.278, 1.315, 10.369], [0.0, 0.0, 9.449], [0.0, 2.63, 8.466], [2.278, 1.315, 7.711], [-2.278, 3.945, 7.0]]}, "structure_after_dft": {"cell_A": [[4.556, 0.0, 0.0], [-2.278, 3.945, 0.0], [0.0, 0.0, 27.572]], "symbols": ["I", "Pb", "I", "W", "W", "W", "W", "W", "W", "W", "W", "W", "W"], "positions_A": [[3.356, 0.702, 20.734], [3.333, 3.341, 18.866], [5.529, 2.073, 16.679], [-0.011, 0.007, 14.618], [-0.017, 2.64, 13.852], [2.278, 1.315, 13.087], [0.0, 0.0, 12.112], [0.0, 2.63, 11.24], [2.278, 1.315, 10.291], [0.0, 0.0, 9.439], [0.0, 2.63, 8.355], [2.278, 1.315, 7.696], [-2.278, 3.945, 6.987]]}}], "notes_on_the_results": {"why_null": "Values of electron_barrier_eV, hole_barrier_eV, vacuum_level_change_on_adding_sheet_eV, rigid_work_of_separation_J_per_m2 and spacing_between_outer_planes_A that aren't known to be sound are left out.", "notes": ["the two cells' spacings differ by over 0.5 Å, so they are bound in unlike ways, and their mean is neither one's", "some of the sheet's atoms lie about a bond's length from the contact's, so mixed states may lie in its gap"]}, "run_times": ["starting structure from the learned potential PET-MAD, 2 runs (12 to 13 atoms): 21 to 22 s each on 16 vCPUs (AMD EPYC).", "r²SCAN+rVV10 relaxation in our DFT code, 2 runs (12 to 13 atoms): 43 to 74 s each on 16 vCPUs (AMD EPYC).", "r²SCAN+rVV10 single point in our DFT code, 2 runs (12 to 13 atoms): 49 to 54 s each on 16 vCPUs (AMD EPYC, Intel Xeon).", "r²SCAN+rVV10 single points on the whole and its two parts in our DFT code, 2 runs (12 to 13 atoms): 31 to 66 s each on 16 vCPUs (AMD EPYC, Intel Xeon).", "HSE06 run on the free sheet of PbI₂ for its spin–orbit shifts, without the coupling, started from r²SCAN, in our DFT code (3 atoms): 760 s on 16 vCPUs (Intel Xeon).", "HSE06 run on the free sheet of PbI₂ for its spin–orbit shifts, with the coupling, started from r²SCAN, in our DFT code (3 atoms): 3,174 s on 16 vCPUs (Intel Xeon)."]}